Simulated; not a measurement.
{"material": "amorphous Sc₂Zr₂O₇ on monolayer WSe₂", "family": "amorphous insulators on monolayer channels", "design": {"channel": "WSe2", "host": "Sc", "guest": "Zr", "share": 0.5, "nitrogen": 0}, "what": "one periodic stack of amorphous Sc₂Zr₂O₇ and monolayer WSe₂, with two interfaces", "formula": "Sc22W12Zr22H8O81Se24", "method": "A stack is periodic, with one perfect trigonal prismatic sheet of 12 formula units between the two faces of a film of the insulator. The film was melted and quenched alone by the learned potential PET-MAD, with every mass set to 25 u, and four hydrogens on each face, which extra anions balance (two H₂O in an oxide). Restraints kept it within 21 Å, the anions apart, and each hydrogen on an anion near its face. That potential, with D3's dispersion, laid the sheet on the film and set the stack's height. Then r²SCAN+rVV10 relaxed its atoms for up to about eight steps at Γ, and r²SCAN at one other k-point lined up the sheet and the film's middle by the potentials at their atoms. The insulator's edges are medians over 6 cells of the glass alone, which PET-MAD quenched and r²SCAN relaxed. They are from PBE0 with 1/ε∞ of exact exchange, in one snapshot of PET-MAD's zero-point and 300 K vibrations. The sheet is cut from the 2H crystal, as r²SCAN+rVV10 relaxes that. Its edges are the free sheet's in HSE06, each moved as spin–orbit coupling moves r²SCAN's. The code is our DFT code, but for the crystal, the spin–orbit shifts and the glass's ε∞, which are VASP's.", "check_against_measurements": {"summary": "This method failed its check, against 20 barriers for holes by photoemission on MoS₂ and WS₂ of one or more layers. A change of insulator was 1.31 eV off (root mean square), where 0.5 was allowed and predicting no change gives 1.28. The values were 1.0 eV off, and the worst, one each of TiO₂ and ZnO, 2.5 eV. Three changes of channel on silica were 0.95 eV off, against 0.57. Six conduction edges by internal photoemission were from 0.4 eV too low to 1.4 eV too high. These figures are from before hydrogen was tethered to the anions in the melt. The channel's gap, which the barrier for electrons subtracts, is unchecked, as are the density, the permittivity and the bonds.", "properties": {}}, "caveats": ["The barriers rest on the dipoles of the film's faces, which the potential and the assumed amount of hydrogen set, and the standard errors leave that out. The potential feels no long-range field, and nothing keeps a film unpolarised. So a stack's barriers are for the film's middle, between faces whose own can differ by 2 eV. An insulator that is grown on a sheet may meet it quite differently, and its screening of the sheet's gap isn't included.", "A stack has a gap if r²SCAN gives it over 0.3 eV at its one k-point. The others are averaged in, and the mean is unsound if they are the majority.", "By our own rule, a cell is partly crystallised if its cations' strongest Bragg peak is over half a perfect crystal's. Glassy ones have 0.15 to 0.4 of it, and some lie between.", "The hybrid's gaps of these glasses can miss those of real films by about 2 eV either way. Silica's is 9.9 eV against a measured 8.9 (Afanas'ev and Stesmans, 2000).", "The quick quench leaves defects in some films, such as molecules of water, or silicon with under four anions."], "this_stack": {"electron_barrier_ev": 1.522, "hole_barrier_ev": 2.512, "r2scan_gap_at_one_k_point_ev": 2.267}, "mean_of_all_stacks": {"electron_barrier_ev": 1.65, "hole_barrier_ev": 2.384, "percent_with_a_gap": 100.0}, "partly_crystallised": false, "strongest_bragg_peak_of_the_cations": 0.279, "closest_pair_across_without_hydrogen": {"atoms": "Se–O", "angstrom": 3.0}, "hydrogens_on_no_anion": 0, "oxygens_with_two_or_more_hydrogens": 0, "quench_ps": 14.4, "structure_from_learned_potential": {"lattice_angstrom": [[11.424, 0.0, 0.0], [-5.712, 9.894, 0.0], [0.0, 0.0, 22.735]], "sites_fractional": [["W", 0.1468, 0.6162, 0.069], ["Se", 0.8127, 0.2834, 0.9947], ["Se", 0.8125, 0.2814, 0.1413], ["W", 0.3141, 0.9496, 0.0695], ["Se", 0.9799, 0.6169, 0.9963], ["Se", 0.979, 0.6137, 0.1418], ["W", 0.1475, 0.1168, 0.0696], ["Se", 0.8136, 0.7825, 0.9969], ["Se", 0.8136, 0.7844, 0.1434], ["W", 0.314, 0.45, 0.0699], ["Se", 0.9804, 0.1149, 0.9958], ["Se", 0.9802, 0.118, 0.1414], ["W", 0.4806, 0.7833, 0.0694], ["Se", 0.1481, 0.4503, 0.9959], ["Se", 0.1436, 0.4474, 0.141], ["W", 0.4807, 0.2839, 0.0695], ["Se", 0.1455, 0.9473, 0.998], ["Se", 0.1477, 0.9507, 0.1426], ["W", 0.6469, 0.6163, 0.0701], ["Se", 0.314, 0.2841, 0.9969], ["Se", 0.3137, 0.283, 0.1431], ["W", 0.8128, 0.9497, 0.0693], ["Se", 0.4808, 0.6164, 0.9966], ["Se", 0.4802, 0.6168, 0.1428], ["W", 0.6468, 0.1158, 0.068], ["Se", 0.3139, 0.7832, 0.9962], ["Se", 0.3131, 0.7826, 0.1421], ["W", 0.8122, 0.4486, 0.0689], ["Se", 0.4785, 0.1165, 0.9955], ["Se", 0.4821, 0.1166, 0.1414], ["W", 0.9794, 0.7823, 0.0703], ["Se", 0.6466, 0.4507, 0.996], ["Se", 0.6475, 0.4496, 0.1429], ["W", 0.9786, 0.2822, 0.0678], ["Se", 0.6464, 0.9483, 0.9955], ["Se", 0.6466, 0.9507, 0.1422], ["O", 0.1861, 0.1579, 0.6454], ["O", 0.5599, 0.6078, 0.6538], ["Sc", 0.6135, 0.3545, 0.4201], ["O", 0.0539, 0.7711, 0.5757], ["O", 0.1783, 0.0953, 0.8881], ["O", 0.3177, 0.1402, 0.5458], ["O", 0.3943, 0.8519, 0.7326], ["O", 0.3038, 0.5588, 0.7144], ["O", 0.6491, 0.7084, 0.7685], ["O", 0.2418, 0.9606, 0.6763], ["Zr", 0.6384, 0.6375, 0.4761], ["Zr", 0.2057, 0.7791, 0.77], ["Sc", 0.7047, 0.1337, 0.448], ["O", 0.0065, 0.3168, 0.3008], ["Zr", 0.7426, 0.9079, 0.7762], ["O", 0.4875, 0.2895, 0.8548], ["Zr", 0.8742, 0.5582, 0.5298], ["Sc", 0.9099, 0.5871, 0.3117], ["Zr", 0.3245, 0.1164, 0.8368], ["Zr", 0.8658, 0.2208, 0.7341], ["O", 0.6553, 0.1025, 0.549], ["Sc", 0.1482, 0.5027, 0.6319], ["Sc", 0.3067, 0.1139, 0.4567], ["O", 0.7129, 0.5046, 0.4784], ["O", 0.0555, 0.7705, 0.2675], ["O", 0.2305, 0.3214, 0.3358], ["O", 0.6763, 0.0042, 0.7188], ["O", 0.5216, 0.4048, 0.7271], ["Sc", 0.9978, 0.1281, 0.6296], ["O", 0.8963, 0.9459, 0.3718], ["Zr", 0.8502, 0.8332, 0.577], ["Sc", 0.1678, 0.9834, 0.5934], ["Sc", 0.0647, 0.2162, 0.4918], ["Sc", 0.9909, 0.46, 0.4249], ["O", 0.0103, 0.7903, 0.3714], ["O", 0.396, 0.2676, 0.3988], ["O", 0.1274, 0.0693, 0.3037], ["O", 0.5857, 0.9606, 0.4031], ["Zr", 0.3271, 0.1973, 0.3171], ["Zr", 0.5142, 0.1684, 0.5687], ["O", 0.3727, 0.5781, 0.3639], ["Zr", 0.5928, 0.6227, 0.3277], ["O", 0.2697, 0.6747, 0.5808], ["O", 0.1068, 0.3664, 0.4219], ["Zr", 0.6308, 0.4776, 0.6392], ["Sc", 0.6123, 0.3437, 0.7871], ["O", 0.3294, 0.9385, 0.8266], ["Sc", 0.1999, 0.7669, 0.5196], ["O", 0.7148, 0.2331, 0.7739], ["Sc", 0.9924, 0.8994, 0.4372], ["Sc", 0.3351, 0.416, 0.4201], ["O", 0.5222, 0.4898, 0.5556], ["O", 0.8981, 0.883, 0.7996], ["O", 0.6577, 0.7642, 0.5473], ["O", 0.4654, 0.2815, 0.6285], ["O", 0.3308, 0.9362, 0.5673], ["O", 0.5244, 0.1904, 0.4778], ["O", 0.2964, 0.4643, 0.6077], ["O", 0.8332, 0.4361, 0.3741], ["O", 0.843, 0.1565, 0.379], ["Sc", 0.9584, 0.8754, 0.3007], ["Sc", 0.8208, 0.6786, 0.7769], ["O", 0.5973, 0.7802, 0.2932], ["O", 0.7524, 0.5244, 0.8338], ["Sc", 0.4754, 0.5554, 0.7331], ["O", 0.4384, 0.1398, 0.2733], ["Zr", 0.5365, 0.0205, 0.7731], ["O", 0.463, 0.1502, 0.7616], ["Zr", 0.3356, 0.843, 0.6423], ["O", 0.0288, 0.777, 0.7554], ["O", 0.6295, 0.2064, 0.373], ["Sc", 0.4518, 0.7537, 0.4115], ["Sc", 0.3481, 0.1639, 0.6963], ["Zr", 0.8585, 0.2861, 0.5629], ["O", 0.362, 0.8289, 0.3355], ["O", 0.3169, 0.0231, 0.3721], ["O", 0.9663, 0.8722, 0.6579], ["O", 0.6995, 0.3546, 0.5845], ["O", 0.8549, 0.7623, 0.4921], ["O", 0.1529, 0.6863, 0.6827], ["O", 0.8264, 0.1989, 0.6465], ["O", 0.2874, 0.5902, 0.2482], ["O", 0.5506, 0.5029, 0.4051], ["O", 0.8391, 0.4283, 0.2607], ["O", 0.1051, 0.1113, 0.4288], ["Zr", 0.2016, 0.8098, 0.3839], ["Zr", 0.8014, 0.2735, 0.312], ["O", 0.4863, 0.4141, 0.2868], ["O", 0.0327, 0.6224, 0.473], ["O", 0.4398, 0.6206, 0.4827], ["O", 0.9324, 0.0796, 0.7279], ["Zr", 0.1742, 0.4644, 0.7775], ["O", 0.1617, 0.6135, 0.8128], ["O", 0.883, 0.0204, 0.2775], ["Sc", 0.7193, 0.9432, 0.3424], ["O", 0.3372, 0.4507, 0.8095], ["O", 0.8035, 0.6319, 0.5978], ["O", 0.0196, 0.0209, 0.552], ["O", 0.1708, 0.9083, 0.4646], ["O", 0.2199, 0.1233, 0.7669], ["O", 0.7945, 0.562, 0.7065], ["Zr", 0.1921, 0.4881, 0.3188], ["O", 0.6669, 0.0779, 0.2856], ["O", 0.2995, 0.767, 0.4475], ["O", 0.9927, 0.2908, 0.8145], ["Zr", 0.6548, 0.0021, 0.6249], ["O", 0.6382, 0.9593, 0.8284], ["O", 0.4999, 0.8141, 0.6261], ["O", 0.6442, 0.7562, 0.4031], ["O", 0.869, 0.1597, 0.4968], ["Sc", 0.0443, 0.9736, 0.7359], ["O", 0.0453, 0.2923, 0.5788], ["Zr", 0.0273, 0.1637, 0.3504], ["O", 0.8097, 0.9662, 0.6188], ["O", 0.1008, 0.592, 0.3529], ["O", 0.0403, 0.3846, 0.7076], ["Zr", 0.454, 0.6375, 0.5777], ["O", 0.2702, 0.3181, 0.4958], ["O", 0.5122, 0.0579, 0.6484], ["O", 0.9725, 0.4903, 0.591], ["O", 0.8375, 0.3661, 0.4855], ["Sc", 0.977, 0.6929, 0.6607], ["Sc", 0.3339, 0.3222, 0.5765], ["Zr", 0.4901, 0.0312, 0.3269], ["O", 0.7813, 0.6674, 0.3048], ["H", 0.5396, 0.4047, 0.2561], ["H", 0.8791, 0.0564, 0.2396], ["H", 0.3722, 0.6724, 0.2558], ["H", 0.0958, 0.7752, 0.2298], ["H", 0.7274, 0.5193, 0.8746], ["H", 0.357, 0.4014, 0.8385], ["H", 0.0921, 0.0851, 0.8977], ["H", 0.9515, 0.2945, 0.8509]]}, "structure_after_r2scan": {"lattice_angstrom": [[11.424, 0.0, 0.0], [-5.712, 9.894, 0.0], [0.0, 0.0, 22.735]], "sites_fractional": [["W", 0.1639, 0.5821, 0.0616], ["Se", 0.8301, 0.2492, 0.9879], ["Se", 0.8294, 0.2476, 0.1353], ["W", 0.3315, 0.9154, 0.0611], ["Se", 0.9964, 0.5815, 0.9883], ["Se", 0.9974, 0.5808, 0.1356], ["W", 0.1628, 0.0816, 0.0616], ["Se", 0.8302, 0.7482, 0.9887], ["Se", 0.8299, 0.7487, 0.1356], ["W", 0.3298, 0.4148, 0.0617], ["Se", 0.9957, 0.0813, 0.9884], ["Se", 0.9967, 0.0822, 0.135], ["W", 0.4969, 0.7486, 0.0616], ["Se", 0.1632, 0.4151, 0.9879], ["Se", 0.1625, 0.4142, 0.1348], ["W", 0.4964, 0.2483, 0.0617], ["Se", 0.1629, 0.9136, 0.989], ["Se", 0.1655, 0.9161, 0.1345], ["W", 0.6629, 0.5815, 0.0621], ["Se", 0.3289, 0.2472, 0.9885], ["Se", 0.3297, 0.2483, 0.1355], ["W", 0.8293, 0.9151, 0.0619], ["Se", 0.4968, 0.5815, 0.9882], ["Se", 0.496, 0.5816, 0.1355], ["W", 0.6633, 0.0816, 0.0612], ["Se", 0.3305, 0.7484, 0.9876], ["Se", 0.3305, 0.7498, 0.1347], ["W", 0.83, 0.4152, 0.0622], ["Se", 0.4968, 0.0825, 0.9874], ["Se", 0.4976, 0.0818, 0.135], ["W", 0.9966, 0.7475, 0.0622], ["Se", 0.6635, 0.4155, 0.9886], ["Se", 0.6626, 0.4145, 0.1357], ["W", 0.9961, 0.2483, 0.0614], ["Se", 0.6635, 0.9147, 0.9879], ["Se", 0.6627, 0.9155, 0.1354], ["O", 0.1832, 0.17, 0.6469], ["O", 0.5566, 0.6215, 0.6565], ["Sc", 0.6101, 0.3645, 0.4213], ["O", 0.0515, 0.7858, 0.5776], ["O", 0.1404, 0.053, 0.8813], ["O", 0.318, 0.1558, 0.5473], ["O", 0.392, 0.8683, 0.7343], ["O", 0.3006, 0.5743, 0.7193], ["O", 0.6506, 0.7245, 0.7706], ["O", 0.236, 0.972, 0.6768], ["Zr", 0.6339, 0.6472, 0.4787], ["Zr", 0.2034, 0.7901, 0.7724], ["Sc", 0.6987, 0.1412, 0.4504], ["O", 0.0007, 0.3231, 0.3034], ["Zr", 0.7417, 0.9227, 0.7809], ["O", 0.4691, 0.3021, 0.8569], ["Zr", 0.8713, 0.5719, 0.5312], ["Sc", 0.9008, 0.5912, 0.3112], ["Zr", 0.3138, 0.1225, 0.8387], ["Zr", 0.8625, 0.2344, 0.7387], ["O", 0.6535, 0.1172, 0.553], ["Sc", 0.1439, 0.5152, 0.6357], ["Sc", 0.3094, 0.1193, 0.4586], ["O", 0.7072, 0.5129, 0.481], ["O", 0.0307, 0.7688, 0.2623], ["O", 0.2254, 0.3277, 0.3379], ["O", 0.6721, 0.0169, 0.7234], ["O", 0.5262, 0.4243, 0.7306], ["Sc", 0.9947, 0.1426, 0.6328], ["O", 0.8915, 0.9529, 0.3739], ["Zr", 0.8472, 0.8478, 0.5785], ["Sc", 0.1654, 0.9972, 0.5936], ["Sc", 0.0588, 0.2251, 0.494], ["Sc", 0.9877, 0.4717, 0.4263], ["O", 0.0119, 0.8034, 0.3716], ["O", 0.3905, 0.2747, 0.4019], ["O", 0.1217, 0.0747, 0.306], ["O", 0.5791, 0.968, 0.4053], ["Zr", 0.3213, 0.2018, 0.3195], ["Zr", 0.5129, 0.1834, 0.5719], ["O", 0.3657, 0.5838, 0.3664], ["Zr", 0.5851, 0.6274, 0.3303], ["O", 0.2668, 0.6873, 0.584], ["O", 0.1008, 0.3743, 0.4233], ["Zr", 0.629, 0.4931, 0.6422], ["Sc", 0.6034, 0.3545, 0.7925], ["O", 0.3299, 0.9505, 0.8288], ["Sc", 0.197, 0.777, 0.5222], ["O", 0.7079, 0.2429, 0.7779], ["Sc", 0.9907, 0.9096, 0.4384], ["Sc", 0.3272, 0.4206, 0.422], ["O", 0.518, 0.5021, 0.5585], ["O", 0.8984, 0.8978, 0.8039], ["O", 0.6548, 0.7749, 0.5498], ["O", 0.4624, 0.2964, 0.6319], ["O", 0.3281, 0.9487, 0.5686], ["O", 0.5245, 0.1995, 0.4796], ["O", 0.294, 0.4788, 0.6122], ["O", 0.8289, 0.4444, 0.3758], ["O", 0.8368, 0.162, 0.3819], ["Sc", 0.952, 0.8817, 0.3023], ["Sc", 0.8199, 0.693, 0.78], ["O", 0.5894, 0.7862, 0.2971], ["O", 0.7504, 0.5354, 0.8357], ["Sc", 0.4742, 0.5713, 0.7362], ["O", 0.4298, 0.1427, 0.274], ["Zr", 0.5319, 0.0322, 0.7793], ["O", 0.4572, 0.1622, 0.7653], ["Zr", 0.3331, 0.8563, 0.6443], ["O", 0.0281, 0.7927, 0.7573], ["O", 0.6242, 0.2143, 0.3741], ["Sc", 0.4474, 0.7609, 0.4135], ["Sc", 0.3453, 0.1728, 0.6981], ["Zr", 0.8549, 0.2999, 0.5656], ["O", 0.3553, 0.8358, 0.3368], ["O", 0.3145, 0.0312, 0.3747], ["O", 0.9616, 0.8871, 0.6596], ["O", 0.6964, 0.3677, 0.5875], ["O", 0.8518, 0.7727, 0.4938], ["O", 0.1504, 0.6996, 0.6851], ["O", 0.8237, 0.2154, 0.6509], ["O", 0.2809, 0.584, 0.2472], ["O", 0.5445, 0.5105, 0.408], ["O", 0.8284, 0.4296, 0.2619], ["O", 0.1013, 0.1216, 0.4308], ["Zr", 0.1979, 0.8159, 0.3865], ["Zr", 0.7956, 0.2784, 0.3142], ["O", 0.4828, 0.4177, 0.2909], ["O", 0.0299, 0.6364, 0.4738], ["O", 0.4368, 0.6336, 0.4861], ["O", 0.9272, 0.0906, 0.7298], ["Zr", 0.1738, 0.4757, 0.7828], ["O", 0.1594, 0.6262, 0.8158], ["O", 0.8763, 0.0257, 0.2793], ["Sc", 0.7143, 0.9492, 0.3455], ["O", 0.34, 0.4645, 0.8124], ["O", 0.801, 0.6464, 0.5997], ["O", 0.0172, 0.0356, 0.5532], ["O", 0.1678, 0.9178, 0.4675], ["O", 0.2168, 0.1371, 0.7678], ["O", 0.7955, 0.5823, 0.7079], ["Zr", 0.1868, 0.4933, 0.3197], ["O", 0.6625, 0.0838, 0.2875], ["O", 0.2963, 0.7752, 0.4504], ["O", 0.9885, 0.3029, 0.8179], ["Zr", 0.6526, 0.0189, 0.6301], ["O", 0.6354, 0.9716, 0.8331], ["O", 0.4992, 0.8302, 0.6278], ["O", 0.6387, 0.7639, 0.406], ["O", 0.8643, 0.1732, 0.4995], ["Sc", 0.0408, 0.9868, 0.7376], ["O", 0.0409, 0.3055, 0.582], ["Zr", 0.0218, 0.1703, 0.3521], ["O", 0.8068, 0.9838, 0.6187], ["O", 0.0967, 0.601, 0.3536], ["O", 0.0399, 0.3957, 0.7122], ["Zr", 0.4507, 0.6515, 0.5799], ["O", 0.2631, 0.3339, 0.4997], ["O", 0.5072, 0.0739, 0.6506], ["O", 0.9708, 0.5058, 0.5933], ["O", 0.8379, 0.382, 0.4883], ["Sc", 0.9755, 0.7086, 0.6625], ["Sc", 0.3299, 0.3362, 0.5795], ["Zr", 0.4849, 0.0379, 0.3276], ["O", 0.7737, 0.6731, 0.3095], ["H", 0.5372, 0.4078, 0.2608], ["H", 0.8606, 0.0561, 0.2421], ["H", 0.3647, 0.6693, 0.2514], ["H", 0.0756, 0.7798, 0.2253], ["H", 0.7393, 0.5332, 0.8778], ["H", 0.3672, 0.4151, 0.8384], ["H", 0.0469, 0.0035, 0.8691], ["H", 0.9553, 0.2925, 0.8577]]}, "definitions": "The barrier for holes is the channel's valence edge less the insulator's, and that for electrons is the insulator's conduction edge less the channel's. By our own rule, the glass's valence edge passes over one filled level for every 20 anions, which in oxides usually puts it 0.2 to 0.7 eV under the highest, and with nitrogen can put it further. Its conduction edge passes over up to as many empty levels that are spread over fewer than ten atoms.", "run_times": ["r²SCAN and HSE06 on the channel in our DFT code, 2 runs (3 to 12 atoms): 24 to 45 s each on 16 vCPUs (AMD EPYC, Intel Xeon).", "melt, quench and vibrations of the glass with PET-MAD, 6 runs (99 atoms): 992 to 1,340 s each on 4 vCPUs (Intel Xeon).", "r²SCAN relaxation of the glass in our DFT code, 6 runs (99 atoms): 78 to 622 s each on 16 vCPUs (AMD EPYC, Intel Xeon).", "levels of the glass in our DFT code, once with HSE06 and twice with dielectric-dependent PBE0, 6 runs (99 atoms): 232 to 508 s each on 16 vCPUs (AMD EPYC, Intel Xeon).", "melt and quench of the film with PET-MAD, 16 runs (133 atoms): 1,274 to 2,651 s each on 4 vCPUs (AMD EPYC, Intel Xeon).", "relaxation of the sheet on the film with PET-MAD and D3, 16 runs (169 atoms): 392 to 756 s each on 4 vCPUs (AMD EPYC, Intel Xeon).", "r²SCAN+rVV10 relaxation of the stack in our DFT code, 16 runs (169 atoms): 79 to 287 s each on 16 vCPUs (AMD EPYC, Intel Xeon)."]}